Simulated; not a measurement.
{"formula": "Mn(NO3)2", "space_group": "Pa-3", "property": "altermagnetism and spin splitting", "method": {"name": "r²SCAN+U (U = 1.7 eV on Mn)", "program": "dft", "known_error": "Its classing of a given order agreed with a second analysis for all 137 antiferromagnets in our tests, and r²SCAN overstated the largest splitting by 40% in the one metal that we set against photoemission (Yang et al., arXiv:2405.12575)."}, "notes": ["A mean splitting is over a k-mesh with points where symmetry allows no splitting, which in our tests made it typically 5% too low, and can hide most of a small one.", "The search can miss an order that alternates from cell to cell, which would be no altermagnet. In our tests on 166 altermagnets that such a search had put below all other sorts of order, a missed one cut that lead by over 25% in a quarter of them, and lay below the altermagnet in two.", "The remaining notes are on the crystal's structure and ground state.", "In our tests on oxides of divalent Mn or Ni, the gap in r²SCAN with a U was mostly too narrow, by up to 1.8 eV.", "r²SCAN+U can choose the wrong magnetic order, or give one to a crystal that really has none."], "caution": "Some of these results are doubtful; see the notes after them.", "structure": {"cell": {"a": 7.664}, "sites": [["Mn", "4a", 0, 0, 0], ["N", "8c", 0.3268, 0.3268, 0.3268], ["O", "24d", 0.0534, 0.7168, 0.3172]], "relaxed_in": "r²SCAN+U (U = 1.7 eV on Mn)", "starting_structure": "a measured one from the Crystallography Open Database"}, "values": {"is_altermagnet": true, "largest_spin_moment_within_a_sphere_μB": 4.33, "wave_type": "d", "mean_splitting_in_the_top_1_eV_of_filled_states_eV": 0.005, "mean_splitting_in_the_bottom_1_eV_of_empty_states_eV": 0.011, "largest_splitting_in_those_filled_states_eV": 0.024, "is_clearly_below_other_sorts_of_order": false, "best_other_order_less_best_altermagnet_meV_per_magnetic_atom": 0.1}, "ground_state": {"method": "r²SCAN+U", "program": "dft", "energy_above_hull_meV_per_atom": 0, "magnetic_order": "antiferromagnetic"}, "notes_on_the_results": {"notes": ["In the calculated order, spins are opposed in 2/3 of the Mn–Mn pairs at 5.42 Å and in none at 7.66 Å. The real crystal's pattern can be another.", "It is an altermagnet, of d-wave type. No translation or inversion takes one spin's atoms to the other's, but a twofold screw rotation does. So the two spins' bands are split, with a sign that changes across two surfaces through Γ. Of the orders that were searched, the best that isn't an altermagnet lies within 0.5 meV per Mn of it, which is too close to rank. That compares the best order of each sort on the structure and k-points of the search's rougher runs, and so leaves out what each gains by relaxing. Some planes of its magnetic atoms lie 4.4 Å apart, and with the spins reversed in every other period across those it would be no altermagnet. With no atom moved, that order lies within 0.5 meV per Mn of it, which is too close to rank. The energy that is given for the best other order counts that one too.", "The splittings leave out spin–orbit coupling, and are between each band and the same band of the other spin at its k-point. The largest splitting found in the top 1 eV of the filled states is 0.024 eV, between −0.10 and −0.07 eV from the valence top, at a point near k = (0.25, 0.25, 0.25). Bands are paired in order of energy, which understates a splitting where they cross. Here k is in the reciprocal axes of the conventional cell.", "The remaining notes are on the crystal's structure and ground state.", "Its volume ends 6% larger than in the measured structure from which it began, which is beyond the usual error."]}, "run_times": {"this_property": ["r²SCAN+U single point, 2 runs (spin-polarised): 11 s (72 atoms, 16 k-points) and 16 s (36 atoms, 32 k-points) on 16 vCPUs (AMD EPYC)."]}}